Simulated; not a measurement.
{"formula": "Br2F5", "space_group": "P-1", "property": "spin–orbit splittings at the band edges", "method": {"name": "r²SCAN with spin–orbit coupling", "program": "dft", "known_error": "In our tests on 11 semiconductors with no atom heavier than tellurium, r²SCAN's split-off energies were typically 5% under the measured ones (in Carrier and Wei, arXiv:cond-mat/0403409), while its gaps are usually too narrow, and its spin splittings have had only one test against measurement (Sakano et al., arXiv:1205.3005)."}, "notes": ["The bands, and so the gap, were made self-consistent with spin–orbit coupling, with no atom moved.", "The crystal has an inversion, which with time reversal keeps every level twofold, so no band's spins are split.", "Coordinates of k are in the reciprocal axes of the conventional cell."], "caution": "The crystal's structure or ground state is in some doubt; see the notes after the results.", "values": {"r²SCAN_gap_without_the_coupling_eV": 1.52, "r²SCAN_gap_with_the_coupling_eV": 1.51, "valence_top_at": "near k = (−0.21, 0.21, 0.08)", "conduction_bottom_at": "zone-boundary point k = (0.5, −0.5, 0.5)", "valence_spin_splitting_meV": 0, "valence_spin_splitting_coefficient_α_eV_Å": 0, "conduction_spin_splitting_meV": 0, "conduction_spin_splitting_coefficient_α_eV_Å": 0}, "structure": {"cell": {"a": 5.085, "b": 6.38, "c": 8.076, "alpha": 114.23, "beta": 91.64, "gamma": 98.35}, "sites": [["Br", "2i", 0.2359, 0.1785, 0.2788], ["Br", "2i", 0.2765, 0.386, 0.9097], ["F", "2i", 0.1691, 0.8505, 0.226], ["F", "2i", 0.1527, 0.2239, 0.4985], ["F", "2i", 0.2334, 0.6171, 0.8397], ["F", "2i", 0.2989, 0.4927, 0.3521], ["F", "2i", 0.3206, 0.1371, -0.0176]], "relaxed_in": "r²SCAN+rVV10", "starting_structure": "a calculated one from the Alexandria database"}, "ground_state": {"method": "r²SCAN+rVV10", "program": "dft", "energy_above_hull_meV_per_atom": 44, "magnetic_order": "none"}, "notes_on_the_results": {"notes": ["Without the coupling, neither edge is a threefold level that lies clear of the other bands, so no split-off energy is given.", "The remaining notes are on the crystal's structure and ground state.", "In our tests on crystals of molecules, so narrow a gap in r²SCAN+rVV10 was typically 25 to 40% narrower than HSE06's, which may itself be too narrow."]}, "run_times": {"this_property": ["r²SCAN single point (14 atoms, 45 k-points): 13 s on 4 vCPUs (Intel Xeon).", "r²SCAN single point (14 atoms, 192 k-points): 10 s on 16 vCPUs (Intel Xeon).", "r²SCAN single point with band energies, 2 runs (14 atoms, 45 k-points): 11 s (bands at 45 k-points) and 13 s (bands at 155 k-points) on 16 vCPUs (Intel Xeon).", "r²SCAN single point with band energies (14 atoms, 45 k-points, bands at 30 k-points): 12 s on 4 vCPUs (Intel Xeon).", "r²SCAN+SOC single point with band energies (14 atoms, 45 k-points, with a search for the band edges over many further k-points): 15 s on 16 vCPUs (Intel Xeon).", "Together these used 15 vCPU-minutes."]}}